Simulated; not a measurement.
{"formula": "BN", "space_group": "P6_3/mmc", "property": "point defect", "of": {"defect": "N vacancy"}, "method": {"name": "DD-RSH-CAM supercell at one k-point, with the atoms held where r²SCAN+rVV10 left them after a search in PBEsol, and corrected for its size", "program": "VASP 6.6.1, with our DFT code for the band gap and the permittivities, and pydefect 0.10.1 for the correction", "known_error": "Seven anion vacancies' levels were 0.2 eV from measured ones on average."}, "notes": ["Charges from +3 to −1 were calculated, in a supercell of 96 atoms whose images lie 10.0 Å apart. There, at one mean-value k-point, away from Γ, VASP relaxed twelve defect structures with PBEsol, and then, with r²SCAN+rVV10, the best at each charge that the defect held. A relaxation stops, often at its first step in the second functional, once it is predicted to gain under 4 meV more in the first or 8 meV in the second, and that gain is counted. One that runs out of steps may have up to 50 meV left. The size correction (after Kumagai and Oba) uses a static permittivity of 3.0 to 6.3 by axis.", "The remaining notes are on the crystal's structure and ground state.", "A crystal with this formula and space group has been made, but this one began from another, predicted structure, and needn't have the same arrangement of atoms.", "The gap in r²SCAN+rVV10 is typically 20 to 30% too narrow, by our tests."], "caution": "Some of these results are doubtful; see the notes after them.", "structure": {"cell": {"a": 2.5, "c": 6.587}, "sites": [["B", "2b", 0, 0, 0.25], ["N", "2c", "1/3", "2/3", 0.25]], "relaxed_in": "r²SCAN+rVV10", "starting_structure": "a calculated one from the Alexandria database"}, "values": {"host_band_gap_eV": 6.09, "stable_charges": [1, 0, -1], "transition_levels": [{"charges": "+1/0", "above_valence_band_eV": 4.08, "below_conduction_band_eV": 2.02}, {"charges": "0/-1", "above_valence_band_eV": 5.12, "below_conduction_band_eV": 0.97}]}, "ground_state": {"method": "r²SCAN+rVV10", "program": "our DFT code", "energy_above_hull_meV_per_atom": 0, "magnetic_order": "none"}, "notes_on_the_results": {"notes": ["The perfect crystal gains by a distortion that a defect or a carrier set off in another calculation, so it is probably unstable at 0 K, and these numbers are for the undistorted form.", "VASP then ran DD-RSH-CAM on three of the defect's structures and on the perfect cell, with the atoms held. Those are the states that were stable in r²SCAN or might become so, and the hybrid hasn't tested any other charge. The valence-band top is the perfect cell's highest level, moved by r²SCAN's step from its k-point to the true top, and the gap of 6.1 eV is DD-RSH-CAM's by our DFT code. DD-RSH-CAM's share of exact exchange falls from 100% at short range to 26% at long range, which is the inverse of the crystal's electronic permittivity, and is half way between at 0.3 Å.", "As the Fermi level rises through the gap, the defect's charge goes from +1 to 0, then −1. (+1/0) lies 4.08 eV above the valence-band top and 2.02 eV below the conduction-band bottom. (0/−1) lies 5.12 eV above the valence-band top and 0.97 eV below the conduction-band bottom.", "Counting from the valence-band top, the study from r²SCAN+rVV10's energies, in HSE06's gap of 4.9 eV, has (+1/0) at 3.17 eV; (0/−1) at 4.28 eV. That puts (+1/0) 1.70 eV and (0/−1) 0.60 eV below HSE06's conduction-band bottom.", "At a charge of +1, its 3 nearest B (at first 1.44 Å away) move by under 0.05 Å on average. At a charge of 0, with one unpaired electron and 52% of the atoms' spin on three B, its 3 nearest B (at first 1.44 Å away) move about 0.1 Å inwards. At a charge of −1, its 3 nearest B (at first 1.44 Å away) move about 0.25 Å inwards."]}, "run_times": {"this_property": ["Our DFT code, r²SCAN DFPT permittivity and Born charges with their ground state (4 atoms, 324 k-points, further k-points of its own for the field's response): 8 s on 4 vCPUs (AMD EPYC).", "Our DFT code, RPA@r²SCAN dielectric matrix at one q-point with its ground state (4 atoms, 32 k-points, 320 empty bands, 150 eV screening cutoff): 3 s on 4 vCPUs (AMD EPYC).", "Our DFT code, DD-RSH-CAM single point (4 atoms, 192 k-points): 5 s on 16 vCPUs (AMD EPYC).", "Our DFT code, DD-RSH-CAM's screened stand-in single point with band energies (4 atoms, 192 k-points, bands at 5 k-points): 13 s on 16 vCPUs (AMD EPYC).", "Our DFT code, r²SCAN single point, 2 runs (4 atoms): 3 s (324 k-points) and 4 s (1,350 k-points) on 4 vCPUs (AMD EPYC).", "Our DFT code, r²SCAN single point with band energies, 4 runs (4 atoms, 324 k-points): from 3 s (bands at 15 k-points) to 5 s (bands at 158 k-points) on 4 vCPUs (AMD EPYC), summing to 15 s.", "Our DFT code, HSE06 single point with band energies (4 atoms, 192 k-points, bands at 5 k-points): 9 s on 16 vCPUs (AMD EPYC).", "Our DFT code, r²SCAN single point with band energies (4 atoms, 720 k-points, bands at 4 k-points): 4 s on 4 vCPUs (AMD EPYC).", "Our DFT code, r²SCAN DFPT Γ-point phonons, permittivity and Born charges with their ground state (4 atoms, 324 k-points, further k-points of its own for the field's response): 11 s on 4 vCPUs (AMD EPYC).", "pydefect, finite-size charge corrections, 13 runs: 2 to 3 s each on 4 vCPUs, summing to 31 s.", "Its runs, timed or not, include those on the perfect crystal, and the semilocal search for the defect's structures."]}}